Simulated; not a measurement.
{"material": "amorphous SiO₂/largely crystalline HfO₂ with an oxide layer of 50% Lu and 50% P", "family": "dipole layers between amorphous silica and largely crystalline hafnia", "design": {"dopant": "P", "codopant": "Lu", "share": 50}, "added_cations_1e14_per_cm2": {"Lu": 3.63, "P": 3.63}, "method": "Learned potentials made this structure. NEP89 quenched the two films, and PET-MAD relaxed them, and then, with every mass set to 25 u, melted the middle of the stack at 5000 K, held it at 3200 K for 4.5 ps, cooled it to 1400 K in 9 ps and then to 100 K, and relaxed it. r²SCAN at 500 eV (PAW, Γ point, dipole correction) then relaxed it for up to 12 steps, towards 0.12 eV/Å. Atoms tagged 0 stayed where the potentials put them, and those tagged 2 moved as one body. The undoped stacks' and crystalline oxides' values were calculated beforehand in the DFT code, with the same PAW files. A threshold shift is the vacuum step of a blank, which is the same stack with a layer of HfO₂, less this stack's. In trials with P alone, no chain of bonds joined the silica to the hafnia in 3 of 16 cells. The shift of such a cell is that of two separate faces with the oxide between them, and not of a bonded gate stack.", "check_against_measurements": "This method missed its check: for six elements, differences between mean shifts were 0.32 V off, where 0.25 was allowed and predicting no change gives 0.44. That supports a large change's direction, and not its size. The other quantities are unchecked. No measured shift was compared for Lu. No measured shift was compared for P.", "limits": "There is no silicon channel, gate metal or fixed charge, and the layer was put at the interface by hand. The potentials have no explicit long-range electrostatics. PET-MAD's energies favour large dipoles more than r²SCAN's do, so it probably exaggerates differences between layers. The slab's free faces can set its gap. The melt's height is fixed by an assumed volume for each oxide, which the added thickness mostly repeats.", "note": "This is one small glass. Its step scatters from glass to glass by 0.6 to 1.2 V, depending on the layer, so only the mean of many is a prediction. A state's shares are as the DFT code divides it among the atoms, and another division would give other shares.", "zero_of_the_shifts": "The blank only adds HfO₂ to HfO₂, which should shift nothing, yet its vacuum step lies 0.26 ± 0.05 V from that of the stack with no layer, for an unknown cause. So the zero of these shifts is unsure by about that much, and those from the blank were mostly more negative than the measured ones.", "threshold_shift_of_all_cells_V": {"mean": -0.295, "standard_error": 0.094, "cells": 126, "mean_from_the_stack_with_no_layer": -0.034}, "r2SCAN": {"vacuum_step_hafnia_less_silica_eV": -0.165, "slab_gap_eV": 4.364, "highest_filled_state_shares": {"Si": 0.0, "O": 0.95, "Hf": 0.05, "P": 0.0, "Lu": 0.0}, "lowest_empty_state_shares": {"Si": 0.3, "O": 0.68, "Hf": 0.01, "P": 0.0, "Lu": 0.01}, "threshold_shift_V": -1.076, "largest_force_left_eV_per_angstrom": 0.113, "dopants": {"Lu": {"effective_coordination_number": 5.56, "oxygen_bond_angstrom": 2.23, "share_of_its_oxygens_on_Si": 0.57, "share_of_its_oxygens_on_Hf": 0.52}, "P": {"effective_coordination_number": 3.96, "oxygen_bond_angstrom": 1.535, "share_of_its_oxygens_on_Si": 0.19, "share_of_its_oxygens_on_Hf": 0.62}}, "Si_O_Si_bridges": 40, "oxygens_on_one_Si": 16, "O_O_bonds": 0}, "structure_from_the_learned_potentials": {"cell_angstrom": [10.5, 10.5, 30.0], "elements": "Si Si O O O O Si Si O Si Si Si O O Si O O O O O Si Si Si O Si Si O O Si Si O Si O O O O O Si Si O O O O O O O O O O O Si O Si O O O Si O O O Si O O O O O O O O Si Si O O O O O Hf Hf Hf O O O Hf O O O O O Hf O Hf O Hf O O O O Hf O O Hf O Hf Hf Hf O O Hf Hf O Hf O O O O O Hf O O O O O Hf Hf Hf O Hf O Hf O O O O O O Hf O O O O O Hf O Hf P O O P O P O Lu O O O O O Lu Lu O O Lu O P O O O O", "tags": "111011101000100000101010100111110001000011100110010010100101111001100101112111111212122221212121122212221112112222121112212121122211112222221121111111111111111111111111", "positions_angstrom": [[1.705, 10.126, 12.67], [8.044, 1.141, 9.367], [2.023, 5.704, 9.767], [2.651, 1.291, 7.405], [0.336, 9.912, 11.842], [8.328, 9.641, 12.327], [4.916, 7.786, 12.299], [8.625, 1.405, 6.296], [8.981, 7.0, 12.413], [2.862, 2.906, 7.336], [1.826, 6.92, 8.688], [10.411, 3.842, 6.246], [3.634, 9.725, 15.92], [6.499, 3.457, 7.569], [7.624, 4.631, 7.613], [4.256, 3.054, 6.414], [7.015, 5.874, 6.789], [8.949, 10.359, 5.873], [6.495, 7.816, 12.518], [7.37, 8.236, 5.747], [9.462, 0.196, 11.844], [3.783, 0.12, 7.443], [2.536, 4.21, 10.16], [3.461, 9.398, 6.412], [7.931, 8.115, 11.899], [7.291, 8.768, 8.954], [8.755, 1.414, 7.939], [4.098, 6.664, 17.588], [9.484, 1.772, 14.406], [7.614, 4.077, 10.508], [9.612, 1.539, 12.795], [4.1, 8.356, 15.106], [2.096, 7.242, 5.542], [6.136, 8.044, 8.064], [7.091, 1.838, 5.81], [5.512, 7.839, 15.761], [9.135, 4.276, 7.159], [0.604, 6.722, 6.03], [6.324, 7.329, 6.6], [3.176, 3.6, 8.794], [1.762, 1.02, 13.519], [1.604, 9.04, 13.881], [7.431, 2.492, 10.1], [7.843, 4.937, 9.177], [9.776, 2.42, 5.664], [7.71, 8.016, 10.3], [1.86, 8.272, 9.629], [1.421, 3.504, 6.829], [3.222, 7.095, 7.865], [6.309, 5.441, 16.551], [3.409, 7.758, 6.387], [8.639, 8.682, 7.994], [5.552, 6.81, 16.992], [4.869, 7.239, 5.878], [4.367, 8.207, 10.828], [10.0, 7.893, 5.765], [8.78, 8.806, 6.346], [4.335, 8.669, 13.504], [7.026, 10.352, 9.201], [6.197, 4.739, 11.078], [9.162, 5.405, 12.853], [1.46, 3.368, 10.957], [8.79, 4.41, 11.563], [5.224, 0.85, 7.218], [3.758, 9.966, 8.904], [8.183, 4.984, 14.035], [4.567, 6.176, 12.443], [0.204, 5.249, 5.409], [0.657, 6.54, 7.647], [3.167, 9.131, 10.167], [5.748, 2.313, 6.697], [9.223, 0.691, 10.352], [3.04, 7.165, 15.145], [6.384, 4.038, 18.974], [7.729, 2.399, 24.586], [6.768, 2.012, 17.087], [4.913, 0.894, 16.669], [10.335, 4.207, 20.414], [6.409, 7.744, 20.314], [5.412, 3.984, 13.324], [0.836, 9.158, 20.704], [2.479, 5.904, 24.579], [7.766, 5.365, 18.123], [10.171, 2.402, 24.528], [3.011, 4.01, 17.035], [7.731, 5.898, 24.581], [2.472, 9.403, 24.583], [10.124, 7.654, 22.572], [8.875, 7.651, 24.158], [4.82, 2.824, 15.722], [6.288, 9.399, 23.058], [0.719, 4.565, 18.63], [8.876, 0.648, 24.16], [6.057, 5.879, 20.953], [7.402, 4.146, 22.769], [5.872, 9.535, 20.911], [8.221, 8.265, 20.47], [3.623, 0.65, 24.158], [4.875, 0.649, 22.574], [7.404, 0.646, 22.772], [8.01, 0.473, 16.418], [4.875, 7.648, 22.571], [3.623, 7.652, 24.155], [3.625, 4.151, 24.16], [10.396, 1.288, 19.19], [6.187, 2.185, 20.865], [10.479, 2.979, 14.821], [1.039, 5.904, 23.052], [4.523, 0.693, 20.527], [3.379, 5.128, 19.703], [6.289, 5.898, 23.057], [7.403, 7.65, 22.77], [4.875, 4.149, 22.575], [10.126, 0.65, 22.573], [8.932, 5.723, 19.748], [10.172, 5.903, 24.525], [9.979, 7.475, 20.391], [2.714, 3.658, 14.543], [6.52, 7.193, 18.318], [2.153, 7.654, 22.764], [2.154, 0.653, 22.767], [0.359, 2.094, 17.531], [6.288, 2.396, 23.058], [4.833, 4.11, 20.447], [1.036, 9.403, 23.053], [0.739, 2.393, 20.702], [0.09, 3.948, 16.759], [10.167, 9.403, 24.528], [1.04, 2.402, 23.055], [2.478, 2.403, 24.584], [8.556, 0.639, 18.474], [5.288, 0.753, 18.643], [8.946, 2.883, 19.63], [8.63, 4.026, 16.935], [4.914, 9.399, 24.526], [8.876, 4.147, 24.156], [4.92, 2.399, 24.532], [4.921, 5.903, 24.531], [7.724, 9.399, 24.591], [2.154, 4.152, 22.769], [0.734, 5.95, 20.979], [7.146, 2.12, 19.078], [10.126, 4.148, 22.57], [2.434, 5.792, 18.122], [9.517, 8.034, 17.046], [0.22, 8.341, 16.102], [3.197, 9.694, 20.06], [3.294, 3.124, 15.837], [0.257, 5.298, 13.248], [1.872, 9.187, 19.512], [2.782, 10.054, 11.448], [6.83, 3.855, 15.144], [7.96, 1.995, 14.832], [8.986, 6.61, 16.883], [1.084, 5.63, 16.345], [1.975, 7.77, 18.949], [8.404, 9.012, 16.712], [1.291, 3.191, 13.028], [1.504, 10.408, 15.61], [3.691, 2.446, 20.428], [6.265, 10.404, 15.749], [1.098, 6.917, 14.659], [2.838, 1.657, 16.194], [5.022, 4.73, 12.095], [9.846, 0.455, 15.301], [9.971, 8.195, 18.489], [1.307, 10.257, 18.531], [3.804, 4.176, 11.309]]}, "structure_after_r2SCAN": {"cell_angstrom": [10.5, 10.5, 30.0], "elements": "Si Si O O O O Si Si O Si Si Si O O Si O O O O O Si Si Si O Si Si O O Si Si O Si O O O O O Si Si O O O O O O O O O O O Si O Si O O O Si O O O Si O O O O O O O O Si Si O O O O O Hf Hf Hf O O O Hf O O O O O Hf O Hf O Hf O O O O Hf O O Hf O Hf Hf Hf O O Hf Hf O Hf O O O O O Hf O O O O O Hf Hf Hf O Hf O Hf O O O O O O Hf O O O O O Hf O Hf P O O P O P O Lu O O O O O Lu Lu O O Lu O P O O O O", "tags": "111011101000100000101010100111110001000011100110010010100101111001100101112111111212122221212121122212221112112222121112212121122211112222221121111111111111111111111111", "positions_angstrom": [[1.572, 9.973, 12.619], [8.031, 1.124, 9.343], [1.984, 5.698, 9.757], [2.651, 1.291, 7.405], [0.27, 9.74, 11.678], [8.274, 9.54, 12.278], [4.803, 7.702, 12.228], [8.625, 1.405, 6.296], [8.801, 6.863, 12.434], [2.862, 2.906, 7.336], [1.826, 6.92, 8.688], [10.411, 3.842, 6.246], [3.238, 9.452, 15.805], [6.499, 3.457, 7.569], [7.624, 4.631, 7.613], [4.256, 3.054, 6.414], [7.015, 5.874, 6.789], [8.949, 10.359, 5.873], [6.368, 7.82, 12.489], [7.37, 8.236, 5.747], [9.415, 0.044, 11.727], [3.783, 0.12, 7.443], [2.418, 4.172, 10.118], [3.461, 9.398, 6.412], [7.823, 8.026, 11.886], [7.291, 8.768, 8.954], [8.755, 1.414, 7.939], [3.626, 6.421, 17.408], [9.186, 1.547, 14.252], [7.485, 4.016, 10.443], [9.491, 1.399, 12.653], [3.764, 8.13, 14.956], [2.096, 7.242, 5.542], [6.136, 8.044, 8.064], [7.091, 1.838, 5.81], [5.152, 7.626, 15.654], [9.135, 4.276, 7.159], [0.604, 6.722, 6.03], [6.324, 7.329, 6.6], [3.176, 3.6, 8.794], [1.538, 0.867, 13.44], [1.36, 8.876, 13.803], [7.354, 2.44, 10.037], [7.843, 4.937, 9.177], [9.776, 2.42, 5.664], [7.664, 7.956, 10.278], [1.817, 8.285, 9.585], [1.421, 3.504, 6.829], [3.222, 7.095, 7.865], [5.819, 5.16, 16.337], [3.409, 7.758, 6.387], [8.639, 8.682, 7.994], [5.086, 6.526, 16.815], [4.869, 7.239, 5.878], [4.307, 8.136, 10.744], [10.0, 7.893, 5.765], [8.78, 8.806, 6.346], [4.092, 8.526, 13.395], [7.026, 10.352, 9.201], [6.024, 4.622, 10.935], [8.921, 5.249, 12.847], [1.289, 3.314, 10.812], [8.604, 4.276, 11.553], [5.224, 0.85, 7.218], [3.758, 9.966, 8.904], [7.926, 4.818, 14.0], [4.515, 6.085, 12.352], [0.204, 5.249, 5.409], [0.657, 6.54, 7.647], [3.131, 9.115, 10.142], [5.748, 2.313, 6.697], [9.224, 0.617, 10.262], [2.777, 6.879, 14.89], [5.876, 3.669, 18.706], [7.091, 2.047, 24.315], [6.364, 1.696, 16.809], [4.518, 0.632, 16.398], [9.797, 3.886, 20.171], [5.864, 7.393, 20.121], [5.256, 3.827, 13.184], [0.258, 8.899, 20.38], [1.841, 5.552, 24.308], [7.247, 5.034, 17.926], [9.533, 2.05, 24.258], [2.638, 3.754, 16.9], [7.093, 5.546, 24.31], [1.835, 9.051, 24.312], [9.487, 7.303, 22.301], [8.238, 7.299, 23.888], [4.448, 2.603, 15.534], [5.651, 9.047, 22.787], [0.237, 4.285, 18.42], [8.239, 0.296, 23.89], [5.505, 5.507, 20.694], [6.764, 3.794, 22.498], [5.277, 9.18, 20.648], [7.665, 7.956, 20.243], [2.985, 0.298, 23.888], [4.237, 0.297, 22.303], [6.766, 0.295, 22.502], [7.583, 0.144, 16.11], [4.238, 7.296, 22.301], [2.985, 7.3, 23.885], [2.987, 3.799, 23.889], [9.89, 0.993, 18.902], [5.644, 1.826, 20.599], [10.131, 2.774, 14.683], [0.402, 5.552, 22.782], [4.002, 0.363, 20.23], [2.874, 4.849, 19.525], [5.651, 5.546, 22.786], [6.765, 7.298, 22.5], [4.237, 3.797, 22.305], [9.488, 0.298, 22.302], [8.388, 5.4, 19.539], [9.534, 5.551, 24.255], [9.41, 7.165, 20.134], [2.367, 3.463, 14.403], [6.061, 6.852, 18.137], [1.515, 7.302, 22.493], [1.516, 0.301, 22.496], [-0.1, 1.852, 17.287], [5.65, 2.044, 22.788], [4.304, 3.756, 20.172], [0.399, 9.052, 22.782], [0.178, 2.059, 20.456], [-0.383, 3.75, 16.56], [9.529, 9.052, 24.257], [0.402, 2.05, 22.784], [1.84, 2.051, 24.313], [8.09, 0.303, 18.172], [4.858, 0.422, 18.365], [8.434, 2.557, 19.343], [8.143, 3.729, 16.723], [4.276, 9.047, 24.255], [8.238, 3.795, 23.885], [4.282, 2.047, 24.261], [4.284, 5.551, 24.261], [7.086, 9.047, 24.32], [1.516, 3.8, 22.498], [0.173, 5.636, 20.72], [6.649, 1.758, 18.816], [9.488, 3.796, 22.299], [1.963, 5.52, 17.937], [9.046, 7.716, 16.791], [-0.198, 8.04, 15.92], [2.624, 9.419, 19.748], [2.931, 2.902, 15.689], [0.016, 5.086, 13.171], [1.31, 8.893, 19.204], [2.72, 9.983, 11.447], [6.516, 3.578, 15.012], [7.63, 1.721, 14.558], [8.557, 6.271, 16.677], [0.711, 5.378, 16.149], [1.42, 7.468, 18.679], [7.944, 8.669, 16.339], [0.975, 2.98, 12.882], [1.115, 10.176, 15.604], [3.155, 2.102, 20.074], [5.836, 10.171, 15.382], [0.806, 6.716, 14.492], [2.472, 1.431, 16.034], [4.884, 4.629, 11.995], [9.504, 0.198, 15.1], [9.398, 7.95, 18.254], [0.786, 9.933, 18.156], [3.626, 4.107, 11.284]]}, "run_times": ["melt and quench of 2 cells with the learned potential PET-MAD, 64 runs (168 atoms): 2,691 to 5,800 s each on 4 vCPUs (AMD EPYC, Intel Xeon).", "r²SCAN relaxation, 128 runs (168 atoms): 142 to 1,393 s each on 16 vCPUs (AMD EPYC, Intel Xeon).", "HSE06 single point, 4 runs (168 atoms): 432 to 876 s each on 16 vCPUs (AMD EPYC, Intel Xeon)."]}